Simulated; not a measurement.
{"formula": "BaO", "space_group": "Fm-3m", "property": "the elastic constants, and the bulk, shear and Young's moduli", "method": {"name": "small strains, starting from the crystal as relaxed in PBE+D3", "program": "our DFT code", "run_in": "PBE+D3", "as_run": ["Our DFT code strained the relaxed crystal, in PBE+D3."], "in_general": "The cell is strained slightly along each independent direction, its atoms are relaxed, and the elastic constants are read from the stresses, in the ground state's own method and magnetic order. The moduli are Hill's means for a dense polycrystal at 0 K. They say how a perfect crystal gives at first, and nothing of when it yields or breaks. Our DFT code, VASP or ABINIT gives the forces and stresses, and our own scripts fit the constants to them. Outside our DFT code they also relax the atoms, and they correct VASP's stress for its cutoff."}, "notes": ["Our DFT code strained the relaxed crystal, in PBE+D3."], "values": {"bulk_modulus_in_GPa": 73, "shear_modulus_in_GPa": 37, "Young's_modulus_in_GPa": 95}, "structure": {"cell": {"a": 5.529}, "sites": [["Ba", "4a", 0, 0, 0], ["O", "4b", 0.5, 0.5, 0.5]], "relaxed_in": "PBE+D3", "starting_structure": "a measured one from the Crystallography Open Database"}, "notes_on_the_results": {"notes": ["Elastic constants in GPa (atoms relaxed under strains of about 1%): C₁₁ = 128, C₁₂ = 46.1, C₄₄ = 34.5.", "A polycrystal, by Hill's mean: bulk modulus 73.4 GPa, shear modulus 36.9 GPa, Young's modulus 94.9 GPa, Poisson's ratio 0.28."]}, "run_times": {"this_calculation": ["Our DFT code, PBE+D3 relaxation in a fixed cell for the elastic constants, 2 runs (2 atoms, 432 k-points, 1 step): 1 s each on 4 vCPUs (Intel Xeon)."]}}